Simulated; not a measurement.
{"formula": "BeMnSe2", "space_group": "I-42d", "property": "band gap", "method": {"name": "HSE06, without phonons or spin–orbit coupling", "program": "dft", "known_error": "In our tests on eight chalcogenides of divalent manganese, HSE06 missed the measured gap by 0.3 eV on average, and was about 1 eV too narrow in the one oxide."}, "notes": ["Excitations within a partly filled d shell can absorb light far below this gap.", "The remaining notes are on the crystal's structure and ground state.", "r²SCAN can choose the wrong magnetic order, or give one to a crystal that really has none."], "values": {"band_gap_eV": 3.51, "gap_type": "direct", "valence_top_at": "Γ", "conduction_bottom_at": "Γ", "least_direct_gap_eV": 3.51}, "structure": {"cell": {"a": 5.583, "c": 10.631}, "sites": [["Be", "4a", 0, 0, 0], ["Mn", "4b", 0, 0, 0.5], ["Se", "8d", 0.2082, 0.25, 0.125]], "relaxed_in": "r²SCAN", "starting_structure": "a calculated one from the Alexandria database"}, "ground_state": {"method": "r²SCAN", "program": "dft", "energy_above_hull_meV_per_atom": 30, "band_gap_eV": 2.76, "magnetic_order": "antiferromagnetic"}, "run_times": {"this_property": ["HSE06 single point with band energies (8 atoms, 75 k-points, bands at 8 k-points, spin-polarised): 25 s on 16 vCPUs (AMD EPYC)."]}}